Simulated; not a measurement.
{"formula": "Y6CO3N2", "space_group": "C2/m", "property": "electric field gradients and quadrupole couplings", "method": {"name": "r²SCAN", "program": "dft", "known_error": "In our tests on 74 crystals, 83 quadrupole couplings of various elements lay typically 10% from the measured ones, and within 25% four times in five, though small ones can be far off."}, "notes": ["The gradients are for atoms at rest. Vzz is the tensor's principal value of largest size. A coupling is the size of eQVzz/h, for the isotope's tabulated quadrupole moment Q (Stone, IAEA, INDC(NDS)-0833, 2021). A site's number counts its element's sites in the structure's order."], "values": {"sites": {"Y1": {"Vzz_1e21_V_per_m2": -3.64, "asymmetry": 0.22}, "Y2": {"Vzz_1e21_V_per_m2": -3.62, "asymmetry": 0.3}, "C": {"Vzz_1e21_V_per_m2": 0.26, "asymmetry": 0.01}, "O1": {"Vzz_1e21_V_per_m2": -0.99, "asymmetry": 0.52, "isotope": "17O", "quadrupole_coupling_size_MHz": 0.615, "highest_NQR_line_MHz": 0.176}, "O2": {"Vzz_1e21_V_per_m2": -0.95, "asymmetry": 0.31, "isotope": "17O", "quadrupole_coupling_size_MHz": 0.59, "highest_NQR_line_MHz": 0.174}, "N": {"Vzz_1e21_V_per_m2": 0.76, "asymmetry": 0.01, "Vzz_axis": "at 55° to its shortest bond (to Y)", "isotope": "14N", "quadrupole_coupling_size_MHz": 0.374, "highest_NQR_line_MHz": 0.281}}}, "structure": {"cell": {"a": 5.981, "b": 10.362, "c": 5.97, "beta": 109.49}, "sites": [["Y", "4i", 0.2531, 0, 0.7578], ["Y", "8j", 0.2473, 0.1669, 0.2414], ["C", "2a", 0, 0, 0], ["O", "2d", 0, 0.5, 0.5], ["O", "4h", 0, 0.166, 0.5], ["N", "4g", 0, 0.3333, 0]], "relaxed_in": "r²SCAN", "starting_structure": "a guess, made by putting other elements into another crystal's structure, and relaxing or resizing it with learned potentials"}, "ground_state": {"method": "r²SCAN", "program": "dft", "energy_above_hull_meV_per_atom": 3, "magnetic_order": "none"}, "notes_on_the_results": {"notes": ["By Löwdin's projections, N's p orbital along the axis of Vzz holds 1.41 electrons, and the two across it 1.42 each on average. These counts move charge from anions to cations, so they compare only between sites with like neighbours, and to about 0.03 electron. In our tests an imbalance of under 0.2 electron followed the gradient poorly.", "At Y1, Y2, C, O1 and O2, a coarser mesh of k-points may change the gradient by up to a quarter, or by 0.04 × 10²¹ V/m² where it is small."]}, "run_times": {"this_property": ["r²SCAN single point with electric field gradients, 2 runs (12 atoms): 9 s (525 k-points) and 16 s (972 k-points) on 16 vCPUs (AMD EPYC).", "r²SCAN single point (12 atoms, 525 k-points): 15 s on 16 vCPUs (AMD EPYC).", "Together these used 11 vCPU-minutes."]}}